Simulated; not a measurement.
{"formula": "Bi2Mo2O9", "space_group": "P2_1/c", "property": "a first look at the phonon spectrum and its stability", "method": {"name": "harmonic phonons in a learned potential, starting from the crystal as relaxed in r²SCAN", "program": "the learned potential PET-OMat", "settings": {"potential": "PET-OMat"}, "run_in": "PET-OMat", "by_quantity": ["highest phonon at Γ without LO–TO splitting: PET-OMat, harmonic, on a structure that the potential relaxed and DFT didn't"], "in_general": "The potential, and not DFT, relaxes the crystal. Force constants come from moving each atom in a supercell. A potential has no electric fields or spins, so the LO–TO splitting is missing. In PET-MAD, 14 of 217 non-magnetic crystals known at room temperature have imaginary modes, and nine in ten of the stable ones' entropies lie within 8% of measured ones (CRC Handbook; Robie and Hemingway, 1995). The potential gives the forces, and no DFT is run. Our own scripts relax the crystal, and find the force constants and frequencies at the calculated wavevectors. phonopy interpolates, and the scripts sum over its modes."}, "notes": ["Dispersion: the lowest and highest modes' frequencies in cm⁻¹ along three lines from Γ, in the reciprocal axes of the conventional cell, up to the wave that doubles the primitive cell. A point with * is interpolated."], "caution": "Some of these results are doubtful; see the notes after them.", "structure": {"cell": {"a": 11.875, "b": 10.834, "c": 16.846, "beta": 134.59}, "sites": [["Bi", "4e", 0.0036, 0.1232, 0.2438], ["Bi", "4e", 0.3394, 0.6219, 0.2527], ["Bi", "4e", 0.3455, 0.6231, 0.6038], ["Bi", "4e", 0.3571, 0.1205, 0.5998], ["Mo", "4e", 0.0042, 0.6259, 0.921], ["Mo", "4e", 0.0069, 0.6283, 0.5889], ["Mo", "4e", 0.3277, 0.6225, 0.9172], ["Mo", "4e", 0.3373, 0.1323, 0.9206], ["O", "4e", 0.0817, 0.2427, 0.6798], ["O", "4e", 0.0824, 0.5073, 0.8993], ["O", "4e", 0.0925, 0.0075, 0.9067], ["O", "4e", 0.0981, 0.7425, 0.6953], ["O", "4e", 0.1372, 0.2057, 0.0364], ["O", "4e", 0.1491, 0.0549, 0.5988], ["O", "4e", 0.157, 0.5645, 0.6014], ["O", "4e", 0.1687, 0.6876, 0.0577], ["O", "4e", 0.207, 0.5126, 0.8088], ["O", "4e", 0.2158, 0.2536, 0.8984], ["O", "4e", 0.2177, 0.743, 0.9086], ["O", "4e", 0.2246, 0.0122, 0.8218], ["O", "4e", 0.4297, 0.5451, 0.0437], ["O", "4e", 0.443, 0.067, 0.0559], ["O", "4e", 0.4541, 0.692, 0.9066], ["O", "4e", 0.4586, 0.1866, 0.9044], ["O", "4e", 0.4672, 0.7366, 0.7529], ["O", "4e", 0.4735, 0.0074, 0.7478]], "relaxed_in": "r²SCAN", "starting_structure": "a measured one from the Crystallography Open Database"}, "values": {"has_no_imaginary_phonon_by_a_learned_potential": null, "lowest_optical_phonon_at_Γ_(negative_if_imaginary)_by_a_learned_potential_in_cm⁻¹": 30, "highest_phonon_at_Γ_without_the_LO_shift_by_a_learned_potential_in_cm⁻¹": 863, "lowest_phonon_among_the_waves_that_double_the_cell_(negative_if_imaginary)_by_a_learned_potential_in_cm⁻¹": 31, "most_imaginary_phonon_(negative_or_0_if_there_is_none)_by_a_learned_potential_in_cm⁻¹": null, "top_of_the_phonon_spectrum_by_a_learned_potential_in_cm⁻¹": 864, "mean_phonon_frequency_by_a_learned_potential_in_cm⁻¹": null, "ratio_of_the_lowest_phonon_gap's_upper_edge_to_its_lower_(1_if_there_is_no_gap)_by_a_learned_potential": null, "zero-point_energy_by_a_learned_potential_in_meV_per_atom": null, "vibrational_entropy_at_298_K_by_a_learned_potential_in_J/(K·mol_of_atoms)": null, "harmonic_heat_capacity_at_298_K_by_a_learned_potential_in_J/(K·mol_of_atoms)": null}, "notes_on_the_results": {"notes": ["Harmonic phonons in the learned potential PET-OMat, which learned PBE, from moving each atom in a supercell at least 16 Å across. The potential itself relaxed the crystal, to 15.39 Å³ per atom, and every value here is for that structure, which DFT didn't relax. The potential has no electric fields, so a polar insulator's LO–TO splitting is missing, and the top of its spectrum may be too low. PET-OMat learned the oxides and fluorides of Mo with a Hubbard U.", "Stability: not settled. Although no mode is imaginary at the wavevectors that were calculated, the interpolation makes 1.0% of the modes between them imaginary, down to 49i cm⁻¹.", "At Γ the optical modes are at 30, 31, 32, 32, 38, 39, 39, 40, 40, 43, 44, 46, 47, 48 (×2), 49, 52, 55, 55, 55, 56, 58, 58 (×2), 60, 61, 62, 62, 64, 65, 65, 66, 66, 68, 69, 69, 72, 73, 73, 74, 75, 75, 76, 77, 77, 78, 78, 79, 79, 80, 82, 86, 87, 89, 89, 90, 90, 91, 93, 94, 95, 95, 96, 98, 98, 100, 101, 102, 105, 106, 107, 108, 109, 109, 110, 110, 111, 113, 114, 114, 116 (×2), 117, 120, 123, 126, 127, 129, 130, 131, 132, 133, 136, 137, 140, 142, 142, 142, 152, 153, 153, 154, 156, 159, 159, 162, 164, 165, 166, 168, 168, 170, 172, 172, 173, 173, 175, 178, 179, 181, 183, 185, 185, 188, 189, 189, 190, 190, 193, 194, 198, 203, 203, 204, 205, 205, 208, 211, 218, 218, 226, 227, 233, 238, 238, 243, 243, 245, 249, 251, 251, 252, 252, 257, 264, 267, 267, 269, 271, 273, 276, 278, 280, 283, 283, 283, 285, 285, 287, 289, 290, 292, 295, 296, 296, 298, 298, 299, 303, 308, 308, 311, 313, 313, 317, 318, 319, 321, 323, 323, 328, 330, 330, 332, 334, 335, 336, 339, 340, 341, 342, 342, 344, 346, 347, 348, 350, 352, 354, 354, 357, 357, 358, 359, 361, 362, 363, 364, 364, 365, 366, 367, 369, 371, 373, 374, 376, 378, 382, 411, 411, 414, 415, 433, 435, 451, 451, 452, 488, 493, 510, 557, 560, 576, 578, 640, 641, 648, 652, 653, 653, 662, 663, 665, 666, 670, 670, 678, 683, 687, 693, 693, 694, 694, 695, 699, 699, 703, 704, 706, 714, 717, 718, 719, 720, 725, 726, 733, 736, 744, 746, 746, 756, 761, 765, 768, 777, 783, 786, 795, 803, 809, 812, 815, 816, 819, 821, 822, 823, 825, 828, 829, 831, 834, 844, 851, 851, 852 and 863 cm⁻¹. The whole spectrum's top is 864 cm⁻¹.", "On the zone's boundary, where a wave doubles the cell, the lowest mode at each point is 31 cm⁻¹ at q = (1/2, 1/2, 0). The softest has 81% of its kinetic energy on Bi and 10% on O. Bi moves furthest. Here q is in the reciprocal axes of the conventional cell.", "The following don't count as values, since they need every mode to be real, which is in doubt. With every imaginary mode, which is 1.0% of all, taken as a real one of the same size, the sums over the zone give a mean frequency of 317 cm⁻¹, a zero-point energy of 59.0 meV per atom, and at 298 K an entropy of 26.7 and a heat capacity of 19.8 J/(K·mol of atoms). The lowest gap in the spectrum runs from 383 to 410 cm⁻¹.", "Along (ζ, 0, 0), ζ = 0: 0 (×3), 30, 31, 32, 32, 38, 38, 39, 40, 40, 43, 44, 46, 47, 48 (×2), …, 844, 851, 851, 852, 863; ζ = 1/4*: 32i, 30i, 21i, 19i, 17i, 4, 15, 19, 24, 25, 27, 31, 32, 34, 37, …, 846, 847, 849, 856, 859; ζ = 1/2*: 49i, 47i, 36i, 35i, 33i, 23i, 17i, 9i, 12, 17, 19, 22, 24, 27, 29, …, 840, 843, 851, 856, 864.", "Along (0, ζ, 0), ζ = 0: as above; ζ = 1/4*: 10i, 3i, 14, 22, 27, 29, 32, 33, 35, 35, 39, 39, 42, 42, 43, …, 844, 845, 854, 860, 861; ζ = 1/2*: 30i (×2), 22 (×2), 27 (×2), 31 (×2), 35 (×2), 38 (×2), 38 (×2), 41 (×2), 45 (×2), 46 (×2), 49 (×2), 50 (×2), 53 (×2), 54 (×2), 58 (×2), …, 831 (×2), 834 (×2), 842 (×2), 850 (×2), 863 (×2).", "Along (0, 0, ζ), ζ = 0: as above; ζ = 1/4*: 23i, 21i, 17i, 14, 19, 22, 26, 30, 32, 32, 34, 37, 38, 40, 42, …, 847, 851, 852, 853, 859; ζ = 1/2*: 35i (×2), 19i (×2), 7i (×2), 11 (×2), 24 (×2), 28 (×2), 33 (×2), 40 (×2), 45 (×2), 46 (×2), 50 (×2), 51 (×2), 54 (×2), 58 (×2), 59 (×2), …, 828 (×2), 838 (×2), 843 (×2), 852 (×2), 855 (×2)."], "on_the_method": {"caveats": ["Stability: not settled.", "The following don't count as values, since they need every mode to be real, which is in doubt. With every imaginary mode, which is 1.0% of all, taken as a real one of the same size, the sums over the zone give a mean frequency of 317 cm⁻¹, a zero-point energy of 59.0 meV per atom, and at 298 K an entropy of 26.7 and a heat capacity of 19.8 J/(K·mol of atoms)."]}}, "run_times": {"this_calculation": ["The learned potential PET-OMat, relaxation, and finite-displacement phonons in a supercell (208 atoms, 624 displacements): 2.2 min on 16 vCPUs (AMD EPYC).", "phonopy, phonon spectrum and thermal properties from given force constants (104 atoms): 13 s on 4 vCPUs (AMD EPYC).", "phonopy, phonon dispersion from given force constants (104 atoms): 2 s on 4 vCPUs (AMD EPYC).", "Together these used 37 vCPU-minutes."]}}